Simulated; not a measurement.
{"formula": "Sr3Zn4Sn4", "space_group": "Immm", "property": "electric field gradients and quadrupole couplings", "method": {"name": "r²SCAN", "program": "dft", "known_error": "In our tests on 74 crystals, 83 quadrupole couplings of various elements lay typically 10% from the measured ones, and within 25% four times in five, though small ones can be far off."}, "notes": ["The gradients are for atoms at rest. Vzz is the tensor's principal value of largest size. A coupling is the size of eQVzz/h, for the isotope's tabulated quadrupole moment Q (Stone, IAEA, INDC(NDS)-0833, 2021). A site's number counts its element's sites in the structure's order.", "Spin–orbit coupling is left out, which can move the gradients at and beside Sn. In our tests it moved some heavy elements' by next to nothing, and Bi's in Bi₂Se₃ by over half."], "caution": "Some of these results are doubtful; see the notes after them.", "structure": {"cell": {"a": 4.608, "b": 4.67, "c": 27.057}, "sites": [["Sr", "2a", 0, 0, 0], ["Sr", "4j", 0.5, 0, 0.1516], ["Zn", "4i", 0, 0, 0.2504], ["Zn", "4j", 0.5, 0, 0.4029], ["Sn", "4i", 0, 0, 0.4472], ["Sn", "4j", 0.5, 0, 0.3056]], "relaxed_in": "r²SCAN", "starting_structure": "a calculated one from the Alexandria database"}, "values": {"sites": {"Sr1": {"Vzz_1e21_V_per_m2": 0.55, "asymmetry": 0.62, "isotope": "87Sr", "quadrupole_coupling_size_MHz": 4.05, "highest_NQR_line_MHz": 0.654}, "Sr2": {"Vzz_1e21_V_per_m2": 0.83, "asymmetry": 0.86, "isotope": "87Sr", "quadrupole_coupling_size_MHz": 6.13, "highest_NQR_line_MHz": 0.958}, "Zn1": {"Vzz_1e21_V_per_m2": -2.72, "asymmetry": 0.37, "Vzz_axis": "along c", "isotope": "67Zn", "quadrupole_coupling_size_MHz": 8.02, "highest_NQR_line_MHz": 2.35}, "Zn2": {"Vzz_1e21_V_per_m2": 6.01, "asymmetry": 0.05, "Vzz_axis": "along b", "isotope": "67Zn", "quadrupole_coupling_size_MHz": 17.7, "highest_NQR_line_MHz": 5.32}, "Sn1": {"Vzz_1e21_V_per_m2": 11.2, "asymmetry": 0.09}, "Sn2": {"Vzz_1e21_V_per_m2": null}}}, "ground_state": {"method": "r²SCAN", "program": "dft", "energy_above_hull_meV_per_atom": 21, "magnetic_order": "none"}, "notes_on_the_results": {"notes": ["In 10²¹ V/m², Vzz comes out as +0.84 (asymmetry 0.75) at Sn2. That isn't given as a value, since it changes much with the k-points.", "At Sr1, Sr2 and Sn1, a coarser mesh of k-points may change the gradient by up to a quarter, or by 0.04 × 10²¹ V/m² where it is small.", "Where the asymmetry is near 1, Vzz's sign and axis say little."]}, "run_times": {"this_property": ["r²SCAN single point with electric field gradients (11 atoms, 675 k-points): 17 s on 16 vCPUs (AMD EPYC).", "r²SCAN single point with electric field gradients (11 atoms, 324 k-points): 39 s on 4 vCPUs (AMD EPYC).", "Together these used 7.1 vCPU-minutes."]}}